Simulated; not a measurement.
{"formula": "ZnPaMo2O8", "space_group": "I-4", "property": "effective masses", "method": {"name": "r²SCAN+U without spin–orbit coupling or phonons, as the bare bands' conductivity masses, averaged over each edge's carriers at 300 K", "program": "The DFT code and BoltzTraP2 26.3.1", "known_error": "We have no test on magnets or on bands as narrow as its electrons', whose masses depend strongly on the functional and the U, and whose real carriers often hop as small polarons."}, "notes": ["A carrier's mass is the harmonic mean over directions.", "The distance to the next band is the least at one k-point, among the states within 0.1 eV of the edge.", "A density-of-states mass is that of one band with both spins which would hold as many carriers.", "The moments are held in their order, which a real crystal may have lost at 300 K. Another order, even of nearly the same energy, can halve or double a heavy mass.", "These masses can depend strongly on the U, and with the same U two codes differed by a quarter in one of our tests. Real carriers in such a crystal may hop as small polarons, which are left out.", "In reality an actinide's 5f bands are much changed by spin–orbit coupling and by correlation, which are left out, so the figures for any edge that is made of them are only a rough guide.", "Coordinates of k are in the reciprocal axes of the conventional cell.", "The remaining notes are on the crystal's structure and ground state.", "Few compounds of Pa have been made, so a missing competing phase is likelier than usual.", "The gap in r²SCAN+U may be too narrow, but a U on Mo or W can also open a gap in a crystal that is really a metal.", "r²SCAN+U can choose the wrong magnetic order, or give one to a crystal that really has none."], "values": {"electron_mass_mₑ": 5.2, "electron_masses_by_direction_mₑ": {"in the ab plane": 4.4, "along c": 8.3}, "electron_density_of_states_mass_mₑ": 7.0, "effective_density_of_conduction_states_at_300_K_per_cm3": 4.7e+20, "conduction_bottom_at": "near k = (0.56, 0.39, 0)", "distance_to_the_next_conduction_band_of_its_spin_eV": 0.96, "distance_to_the_conduction_bottom_of_the_other_spin_eV": 0.63, "hole_mass_mₑ": 1.4, "hole_masses_by_direction_mₑ": {"in the ab plane": 2.8, "along c": 0.7}, "hole_density_of_states_mass_mₑ": 1.0, "effective_density_of_valence_states_at_300_K_per_cm3": 2.5e+19, "valence_top_at": "Γ", "distance_to_the_next_valence_band_of_its_spin_eV": 0.33, "distance_to_the_valence_top_of_the_other_spin_eV": 1.7}, "structure": {"cell": {"a": 5.087, "c": 10.495}, "sites": [["Zn", "2a", 0, 0, 0], ["Pa", "2c", 0, 0.5, 0.25], ["Mo", "2b", 0, 0, 0.5], ["Mo", "2d", 0, 0.5, 0.75], ["O", "8g", 0.2082, 0.2427, 0.8474], ["O", "8g", 0.2128, 0.7641, 0.4072]], "relaxed_in": "r²SCAN+U (U = 2.7 eV on Mo)", "starting_structure": "a calculated one from the Alexandria database"}, "ground_state": {"method": "r²SCAN+U", "program": "dft", "energy_above_hull_meV_per_atom": 136, "magnetic_order": "ferromagnetic"}, "run_times": {"this_property": ["r²SCAN+U single point with band energies, 5 runs (12 atoms, 288 k-points, spin-polarised): from 14 s (bands at 67 k-points) to 69 s (bands at 320 k-points) on 16 vCPUs, summing to 4.3 min.", "r²SCAN+U single point with band energies (12 atoms, 288 k-points, bands at 1 k-point, spin-polarised): 81 s on 4 vCPUs (Intel Xeon).", "BoltzTraP2, band interpolation and Boltzmann transport (12 atoms, 3 bands, 483 irreducible k-points): 10 s on 4 vCPUs (AMD EPYC).", "Together these used 75 vCPU-minutes."]}}